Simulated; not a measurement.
{"formula": "YPt3", "space_group": "Pm-3m", "property": "electric field gradients and quadrupole couplings", "method": {"name": "r²SCAN", "program": "dft", "known_error": "In our tests on 74 crystals, 83 quadrupole couplings of various elements lay typically 10% from the measured ones, and within 25% four times in five, though small ones can be far off."}, "notes": ["The gradients are for atoms at rest. Vzz is the tensor's principal value of largest size.", "Spin–orbit coupling is left out, which can move the gradients at and beside Pt. In our tests it moved some heavy elements' by next to nothing, and Bi's in Bi₂Se₃ by over half."], "values": {"sites": {"Y": {"Vzz_1e21_V_per_m2": 0.0}, "Pt": {"Vzz_1e21_V_per_m2": null}}}, "structure": {"cell": {"a": 4.096}, "sites": [["Y", "1a", 0, 0, 0], ["Pt", "3c", 0, 0.5, 0.5]], "relaxed_in": "r²SCAN", "starting_structure": "a measured one from the Crystallography Open Database"}, "ground_state": {"method": "r²SCAN", "program": "dft", "energy_above_hull_meV_per_atom": 0, "magnetic_order": "none"}, "notes_on_the_results": {"notes": ["In 10²¹ V/m², Vzz comes out as −9.09 (asymmetry 0.00) at Pt. That isn't given as a value, since it's what is left of large parts that cancel, on which our codes have disagreed."]}, "run_times": {"this_property": ["r²SCAN single point with electric field gradients, 2 runs (4 atoms): 7 s (5,488 k-points) and 10 s (13,718 k-points) on 4 vCPUs (AMD EPYC)."]}}